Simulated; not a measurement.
{"formula": "Hf6AlSn2", "space_group": "P-62m", "property": "orbital make-up of the electronic states", "method": {"name": "r²SCAN, with Löwdin's projections of the states", "program": "our DFT code", "known_error": "In our tests on 61 crystals, our DFT code and VASP agreed within 0.05 eV on a centre and 1 point on a share nine times in ten, but another choice of orbitals often changes a share by 10 to 60% of itself, and typically moves a centre by 0.1 eV, or by 0.3 for an early metal's d and 0.7 for a metal's p."}, "notes": ["Our DFT code projects the states on free atoms' orbitals, made orthogonal by Löwdin's method, and our own script averages over energy, so counts and shares are approximate.", "A shell's centre is the mean energy of the middle 80% of its filled states, over all its element's atoms, and its marks are the means around their 10% and 90% points. Its count includes its share of the bonds, so a formally empty shell has one too.", "Energies are from the Fermi level, and states are counted down to −17 eV. A shell may have gaps between its marks, so its centre is a mean and needn't be a level. Weight in a distant band can pull a mark far out, and the centre too.", "Densities of states are of both spins, and are converged to about 5%, except beside narrow peaks and in dips. Those at the Fermi level are averaged over about 0.1 eV, so beside a steep edge they take in its tail.", "The rest of the states lies in shells that aren't named, such as most elements' outer s, or in no orbital, as between the atoms. Most metals' empty p shells aren't projected on, so their neighbours' counts and shares take in part of that weight.", "These states are calculated without spin–orbit coupling, which would split Hf 5d and Sn 5p."], "structure": {"cell": {"a": 7.629, "c": 3.843}, "sites": [["Hf", "3f", 0.3952, 0, 0], ["Hf", "3g", 0.7533, 0, 0.5], ["Al", "1a", 0, 0, 0], ["Sn", "2d", "1/3", "2/3", 0.5]], "relaxed_in": "r²SCAN", "starting_structure": "a calculated one from the Alexandria database"}, "values": {"filled_shells": {"Hf 5d": {"electrons_per_atom": 3.1, "centre_eV": -1.49, "lower_mark_eV": -4.7, "upper_mark_eV": -0.3}, "Al 3p": {"electrons_per_atom": 2.5, "centre_eV": -2.2, "lower_mark_eV": -4.6, "upper_mark_eV": -0.7}, "Sn 5s": {"electrons_per_atom": 1.3, "centre_eV": -7.97, "lower_mark_eV": -9.1, "upper_mark_eV": -4.8}, "Sn 5p": {"electrons_per_atom": 3.1, "centre_eV": -2.73, "lower_mark_eV": -4.8, "upper_mark_eV": -1.0}}, "states_at_the_fermi_level_per_eV_per_atom": 0.49, "mean_states_per_eV_per_atom_in_ranges_from_the_fermi_level": {"−1.5 to 0 eV": 0.97, "−0.3 to 0 eV": 0.8, "0 to 0.3 eV": 0.41, "0 to 1.5 eV": 0.62}, "shares_at_the_fermi_level_percent": {"Hf 5d": 89, "Sn 5p": 5, "Al 3p": 2, "the rest": 4}, "states_at_the_fermi_level_per_eV_per_atom_of_its_element": {"Hf 5d": 0.65, "Al 3p": 0.1, "Sn 5s": 0.004, "Sn 5p": 0.099}}, "ground_state": {"method": "r²SCAN", "program": "our DFT code", "energy_above_hull_meV_per_atom": 17, "magnetic_order": "none"}, "notes_on_the_results": {"notes": ["Within 1.5 eV of the Fermi level the density of states, per eV and atom and averaged over about 0.1 eV, is highest (1.78) at −0.85 eV. It stays above half of that from −1.03 to −0.18 eV. Within 1.5 eV of the Fermi level it is lowest (0.26) at +0.85 eV."]}, "run_times": {"this_property": ["Our DFT code, r²SCAN single point with density of states (9 atoms, 324 k-points, 1,700-point k-mesh for the density of states): 38 s on 16 vCPUs (AMD EPYC)."]}}